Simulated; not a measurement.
{"formula": "Ru2Sb3P", "space_group": "Pm", "property": "lattice thermal conductivity", "of": {"temperature_K": 600}, "method": {"name": "the phonons' Boltzmann equation with three-phonon, four-phonon and isotope scattering but none by electrons, and wave-like tunnelling between branches, on forces from r²SCAN", "program": "The DFT code, phono3py 4.13 and FourPhonon 1.3, with our own scripts for the force constants", "known_error": "In our test of r²SCAN near 300 K on 44 crystals that are bonded in three dimensions, it lay typically 13% above single crystals' measured values and 50% above polycrystals', and one in ten was off by a factor of 2. None of those was a metal or a magnet, or held hydrogen."}, "notes": ["Sb and P are ordered here on sites with like surroundings, over which a real sample may mix them at random. The conductivity is the ordered model's. Scattering by disorder is left out, so the disordered alloy's may be several times lower, above all where it mixes unlike masses.", "The conductivity is a mean over directions, for the perfect lattice as it is at 0 K, whether or not that survives to this temperature.", "The force constants were fitted to the forces in 244 randomly displaced supercells, without the long-range forces of Born charges, for which the crystal's gap in r²SCAN is too narrow.", "The strongest bonds set the cubic forces' share, which says little of a loosely held atom.", "The carriers' medians are weighted by the heat that each mode carries, and that of the free path needn't be the product of the other two. These medians follow whichever modes still carry the heat, so more scattering can raise them.", "Branches are counted from the lowest at each wavevector.", "The phonons' mesh has 2,079 wavevectors, and a listed mode's share of the heat is that of all its equivalent wavevectors together. The modes nearest Γ also stand for the longer waves that the mesh misses, so their shares, and those of the lowest frequencies, depend on the mesh.", "Tunnelling between branches is in the conductivity, and is left out of the shares of the heat and of the medians.", "The grains' walls are taken to scatter every phonon. The values by axis within one grain include tunnelling.", "As calculated, the crystal has no gap, or one of under 0.1 eV. Heat that electrons carry, which is most of a good metal's, is left out, and so is their scattering of phonons.", "An element's sites are numbered in the order in which the structure lists them.", "The heat capacity and the diffusivity too are the vibrations' alone.", "Wavevectors q are in the reciprocal axes of the conventional cell.", "The values leave out spin–orbit coupling."], "caution": "The crystal's structure or ground state is in some doubt; see the notes after the results.", "structure": {"cell": {"a": 5.785, "b": 3.141, "c": 6.535, "beta": 92.05}, "sites": [["Ru", "1a", 0, 0, 0], ["Ru", "1b", 0.4575, 0.5, 0.4652], ["Sb", "1a", 0.1529, 0, 0.6305], ["Sb", "1a", 0.7867, 0, 0.3438], ["Sb", "1b", 0.6365, 0.5, 0.8585], ["P", "1b", 0.2821, 0.5, 0.1288]], "relaxed_in": "r²SCAN", "starting_structure": "a calculated one from the Open Quantum Materials Database"}, "values": {"conductivity_W_per_m_K": 7.1, "conductivity_by_axis_W_per_m_K": {"a": 6.5, "b": 8.1, "c": 6.7}, "principal_conductivities_W_per_m_K": [5.6, 7.6, 8.1], "isotopically_pure_conductivity_W_per_m_K": 7.2, "conductivity_in_100_nm_grains_W_per_m_K": 5.0, "conductivity_by_axis_within_one_100_nm_grain_W_per_m_K": {"a": 4.3, "b": 6.2, "c": 4.6}, "frequency_below_which_heat_is_carried_in_100_nm_grains_cm-1": {"50%": 90, "90%": 166}, "percent_of_heat_by_the_lowest_three_branches_in_100_nm_grains": 64, "lattice_thermal_diffusivity_mm2_per_s": 3.5, "isochoric_heat_capacity_MJ_per_m3_K": 2.05, "heat_carriers": {"median_free_path_nm": 29, "median_speed_km_per_s": 2.6, "median_lifetime_ps": 10, "percent_of_heat_capacity_that_carries_half_the_heat": 1.9}, "frequency_below_which_heat_is_carried_cm-1": {"50%": 75, "90%": 154}, "percent_of_heat_by_frequency_cm-1": {"0 to 20": 4, "20 to 40": 18, "40 to 60": 16, "60 to 80": 17, "80 to 100": 14, "100 to 120": 8, "120 to 140": 9, "140 to 160": 6, "160 to 180": 4, "over 180": 5}, "percent_of_heat_by_branch": {"1": 24, "2": 21, "3": 28, "4": 6, "5": 3, "6": 3, "7 to 18": 14}, "modes_that_carry_the_most_heat": [{"branch": 3, "at": "q = (1/11, 0, 0)", "equivalent_wavevectors": 2, "frequency_cm-1": 29, "speed_km_per_s": 5.4, "lifetime_ps": 82, "percent_of_heat": 2.1}, {"branch": 3, "at": "q = (0, 1/21, 1/9)", "equivalent_wavevectors": 4, "frequency_cm-1": 39, "speed_km_per_s": 5.3, "lifetime_ps": 37, "percent_of_heat": 1.6}, {"branch": 1, "at": "q = (0, 0, 1/9)", "equivalent_wavevectors": 2, "frequency_cm-1": 15, "speed_km_per_s": 2.6, "lifetime_ps": 180, "percent_of_heat": 1.2}, {"branch": 3, "at": "q = (1/11, 1/21, 0)", "equivalent_wavevectors": 4, "frequency_cm-1": 41, "speed_km_per_s": 5.4, "lifetime_ps": 26, "percent_of_heat": 1.2}, {"branch": 3, "at": "q = (0, 1/21, 0)", "equivalent_wavevectors": 2, "frequency_cm-1": 26, "speed_km_per_s": 5.0, "lifetime_ps": 52, "percent_of_heat": 1.1}, {"branch": 3, "at": "q = (0, 0, 1/9)", "equivalent_wavevectors": 2, "frequency_cm-1": 34, "speed_km_per_s": 5.9, "lifetime_ps": 29, "percent_of_heat": 1.0}, {"branch": 1, "at": "q = (0, 1/21, 0)", "equivalent_wavevectors": 2, "frequency_cm-1": 14, "speed_km_per_s": 2.7, "lifetime_ps": 160, "percent_of_heat": 1.0}, {"branch": 3, "at": "q = (1/11, 1/21, −1/9)", "equivalent_wavevectors": 4, "frequency_cm-1": 52, "speed_km_per_s": 5.6, "lifetime_ps": 22, "percent_of_heat": 1.0}], "heat_capacity_weighted_anharmonic_linewidth_percent_of_frequency": 1.3, "cubic_forces_at_classical_thermal_displacements_percent_of_harmonic": 19, "four_phonon_percent_of_heat_carrying_phonons_scattering": 7, "tunnelling_percent_of_conductivity": 2}, "ground_state": {"method": "r²SCAN", "program": "dft", "energy_above_hull_meV_per_atom": 88, "magnetic_order": "none"}, "notes_on_the_results": {"notes": ["The direction of the lowest principal value lies 41° from the normal to b and c.", "The conductivity would be 9% higher without four-phonon scattering, and 1% lower in the relaxation-time approximation.", "Our own correction for the longest sound waves, which phono3py's mesh samples poorly, gives 8% of the conductivity.", "By the fitted force constants, the lowest optical mode at Γ is 92 cm⁻¹, moving the atoms mostly along b, with 97% of its kinetic energy on Sb (69% on Sb3 and 16% on Sb2); and the lowest mode of the waves that double the cell, at q = (0, 0, 1/2), is 61 cm⁻¹, moving the atoms mostly along b, with 80% of its kinetic energy on Sb (37% on Sb1 and 33% on Sb2) and 20% on Ru (20% on Ru2). A mode can be low because its atoms are heavy, so these shares needn't show which atom is held most loosely.", "A separate calculation of its harmonic spectrum, by frozen waves, found no imaginary mode at its own wavevectors.", "The remaining notes are on the crystal's structure and ground state.", "In r²SCAN, a gap as narrow as this crystal's is often half the real one, or less."]}, "run_times": {"this_property": ["Drawing of randomly displaced supercells: 1 s on 4 vCPUs (AMD EPYC).", "r²SCAN single point, 248 runs: from 5 s (18 atoms, 48 k-points) to 58 s (30 atoms, 36 k-points) on 16 vCPUs, summing to 73 min.", "phono3py and FourPhonon, phonon Boltzmann transport with three-phonon scattering and randomly sampled four-phonon processes, after a fit of force constants to given forces (6 atoms, 2,079 three-phonon q-points): 5.5 min on 16 vCPUs (Intel Xeon).", "Together these used 21 vCPU-hours."]}}